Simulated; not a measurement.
{"formula": "Co7Sn8", "space_group": "P2/m", "property": "magnetic ground state among collinear orders", "method": {"name": "r²SCAN", "program": "dft", "known_error": "On metals of V to Ni other than oxides and halides in our tests, it told rightly whether a magnet has a net moment or is an antiferromagnet in 82 of 96, made strong magnets' net moments 14% too large on average, and gave moments to 13 of 22 that have no magnetic order. Its competing phases and elements may have used any of our builds. Put on one zero, their energies agreed within 0.13 meV per atom in nine of ten, but about one magnetic run in fifty ended in another state."}, "notes": ["The moments are spins alone, and a site's is that within a sphere whose radius is about 0.4 of its atom's shortest bond.", "A label such as Co1 counts that element's sites, in the structure's order.", "The values with spin–orbit coupling rest on a further run, with no atom moved and the spins started along c. All the others leave it out.", "Moments that are too large can reverse the polarisation's sign, as they do in iron.", "r²SCAN puts the magnetic metals Cr, Fe and Co too low in energy beside many of their compounds, so one that has been made can seem unstable, most of all where that element is among its competing phases. r²SCAN puts grey tin, the reference for Sn, about 0.1 eV per atom too far below white tin, the metal (against the real difference in Mehl et al., arXiv:2010.07168). So a metal's formation energy can be about 0.1 eV too high for each Sn atom, as our fit to measured intermetallics also finds, with a wide scatter. That changes its energy above the hull only where elemental Sn is a competing phase.", "In our tests r²SCAN made most magnetic metals' net moments too large, a few by over half. A weak moment can be several times too large, and even a large one may not be real."], "caution": "Some of these results are doubtful; see the notes after them.", "values": {"magnetic_order": "ferromagnetic", "kind_of_order_is_decided_in_this_method": false, "net_moment_μB_per_formula_unit": 6.27, "magnetisation_T": 0.28, "site_moments_μB": {"Co1": 0.63, "Co2": 0.43, "Co3": 0.19, "Co4": 1.41, "Co5": 1.46}, "spin_polarisation_at_fermi_level_percent": -6, "with_spin_orbit": {"sizes_of_spin_moments_μB": {"Co": {"from": 0.13, "to": 1.45}}, "net_spin_moment_μB_per_formula_unit": 6.25}, "without_it_on_the_same_k_points": {"sizes_of_spin_moments_μB": {"Co": {"from": 0.13, "to": 1.45}}, "net_spin_moment_μB_per_formula_unit": 6.25}, "list_of_orders": [{"order": "parallel spins", "energy_meV_per_magnetic_atom": 0}, {"order": "spins opposed in none of the Co4–Co5 pairs at 2.51 Å, none of the Co1–Co2 pairs at 2.63 Å, none of the Co1–Co4 pairs at 2.97 Å and all of the Co5–Co5 pairs at 5.73 Å", "energy_meV_per_magnetic_atom": 4.8}, {"order": "spins opposed in none of the Co4–Co5 pairs at 2.51 Å, half of the Co1–Co2 pairs at 2.63 Å, half of the Co1–Co4 pairs at 2.97 Å and none of the Co5–Co5 pairs at 5.73 Å", "energy_meV_per_magnetic_atom": 17.7}, {"order": "spins opposed in all of the Co4–Co5 pairs at 2.51 Å, none of the Co1–Co2 pairs at 2.63 Å, none of the Co1–Co4 pairs at 2.97 Å and none of the Co5–Co5 pairs at 5.73 Å", "energy_meV_per_magnetic_atom": 104}]}, "structure": {"cell": {"a": 5.259, "b": 4.013, "c": 12.394, "beta": 100.49}, "sites": [["Co", "1a", 0, 0, 0], ["Co", "1d", 0.5, 0, 0], ["Co", "1f", 0, 0.5, 0.5], ["Co", "2m", 0.3432, 0, 0.2182], ["Co", "2n", 0.134, 0.5, 0.2862], ["Sn", "2m", 0.1669, 0, 0.8208], ["Sn", "2m", 0.2355, 0, 0.4341], ["Sn", "2n", 0.2774, 0.5, 0.073], ["Sn", "2n", 0.349, 0.5, 0.6671]], "relaxed_in": "r²SCAN", "starting_structure": "a guess, made by putting other elements into another crystal's structure, and relaxing or resizing it with learned potentials"}, "ground_state": {"method": "r²SCAN", "program": "dft", "energy_above_hull_meV_per_atom": 80}, "notes_on_the_results": {"notes": ["By their coarse meshes of k-points, the list's energies can be several meV off.", "The polarisation is averaged over about 0.1 eV, and is negative since it favours the minority spin.", "The magnetic order is undecided, since the lowest states are too close to rank with confidence. One of them has opposed spins and no net moment, and the values are for another.", "This is the lowest state found from 35 collinear starts. The list's distances and energies, per magnetic atom, are from rougher runs with fewer k-points, on the structure relaxed from parallel spins. With the full k-points, and relaxed only where that promised a gain, the best other state lies 3.7 meV per magnetic atom higher. The list leaves out further states, from +30 up. The atoms that count as magnetic here are 5/7 of the Co."]}}